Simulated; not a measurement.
{"formula": "CuSeO4", "space_group": "Pnma", "property": "shifts of the vibrations at Γ with pressure", "method": {"name": "harmonic modes at Γ, from force constants by displacements in r²SCAN, in cells with 2% less and more volume, with the shape and atoms relaxed, in the same magnetic order", "program": "The DFT code, with our own scripts for the modes and their slopes", "known_error": "We haven't tested a magnet's slopes against measurement, but in 14 insulators without moments, half of 62 measured slopes, all under 10 cm⁻¹ per GPa, were met within 0.4."}, "notes": ["A Grüneisen parameter is −d ln ν/d ln V, and a slope is that times the frequency over the bulk modulus, both at zero pressure and 0 K.", "In our tests, two codes' Grüneisen parameters differed by up to 0.15 for lines above 170 cm⁻¹, and mostly by up to 0.4 for those from 90 to 150, and none under 90 was compared. For a line near 90 cm⁻¹ that pressure softens fast, they were −5.9 and −4.4.", "Polar modes are taken at their transverse frequencies.", "The remaining notes are on the crystal's structure and ground state.", "r²SCAN can choose the wrong magnetic order, or give one to a crystal that really has none."], "caution": "The crystal's structure or ground state is in some doubt; see the notes after the results.", "structure": {"cell": {"a": 8.811, "b": 6.752, "c": 5.002}, "sites": [["Cu", "4a", 0, 0, 0], ["Se", "4c", 0.1848, 0.25, 0.4473], ["O", "4c", 0.1267, 0.25, 0.7553], ["O", "4c", 0.3773, 0.25, 0.4209], ["O", "8d", 0.1323, 0.0444, 0.2959]], "relaxed_in": "r²SCAN", "starting_structure": "a calculated one from the Materials Project"}, "values": {"highest_mode_slope_cm-1_per_GPa": 1.5, "highest_mode_gruneisen_parameter": 0.1, "least_gruneisen_parameter_of_modes_from_50_cm-1": -0.8, "modes": [{"frequency_cm-1": 63, "symmetry": "B3u", "allowed_in": "infrared", "gruneisen_parameter": -0.7, "slope_cm-1_per_GPa": -0.8, "kinetic_energy_and_motion": "O 35%, Cu 34%, Se 31%"}, {"frequency_cm-1": 79, "symmetry": "Au", "allowed_in": "neither Raman nor infrared", "gruneisen_parameter": 4.6, "slope_cm-1_per_GPa": 6.3, "kinetic_energy_and_motion": "Cu 94%"}, {"frequency_cm-1": 85, "symmetry": "B2u", "allowed_in": "infrared", "gruneisen_parameter": 5.3, "slope_cm-1_per_GPa": 7.7, "kinetic_energy_and_motion": "Cu 92%"}, {"frequency_cm-1": 86, "symmetry": "B3g", "allowed_in": "Raman", "gruneisen_parameter": -0.8, "slope_cm-1_per_GPa": -1.3, "kinetic_energy_and_motion": "Se 57%, O 43%; shifts SeO₄ groups"}, {"frequency_cm-1": 87, "symmetry": "Ag", "allowed_in": "Raman", "gruneisen_parameter": 5.4, "slope_cm-1_per_GPa": 8.2, "kinetic_energy_and_motion": "O 58%, Se 42%; shifts SeO₄ groups"}, {"frequency_cm-1": 121, "symmetry": "Au", "allowed_in": "neither Raman nor infrared", "gruneisen_parameter": 0.2, "slope_cm-1_per_GPa": 0.4, "kinetic_energy_and_motion": "Cu 49%, O 27%, Se 24%"}, {"frequency_cm-1": 123, "symmetry": "B2g", "allowed_in": "Raman", "gruneisen_parameter": 3.8, "slope_cm-1_per_GPa": 8.2, "kinetic_energy_and_motion": "O 69%, Se 31%; shifts SeO₄ groups"}, {"frequency_cm-1": 129, "symmetry": "B1u", "allowed_in": "infrared", "gruneisen_parameter": 0.2, "slope_cm-1_per_GPa": 0.5, "kinetic_energy_and_motion": "O 70%, Cu 18%"}, {"frequency_cm-1": 135, "symmetry": "Au", "allowed_in": "neither Raman nor infrared", "gruneisen_parameter": 1.1, "slope_cm-1_per_GPa": 2.7, "kinetic_energy_and_motion": "Cu 49%, O 34%, Se 16%"}, {"frequency_cm-1": 135, "symmetry": "B3u", "allowed_in": "infrared", "gruneisen_parameter": 2.1, "slope_cm-1_per_GPa": 4.9, "kinetic_energy_and_motion": "Cu 66%, O 25%"}, {"frequency_cm-1": 139, "symmetry": "B1g", "allowed_in": "Raman", "gruneisen_parameter": 1.6, "slope_cm-1_per_GPa": 3.9, "kinetic_energy_and_motion": "O 54%, Se 46%; shifts SeO₄ groups"}, {"frequency_cm-1": 148, "symmetry": "B1u", "allowed_in": "infrared", "gruneisen_parameter": 1.1, "slope_cm-1_per_GPa": 2.7, "kinetic_energy_and_motion": "Cu 62%, Se 24%"}, {"frequency_cm-1": 155, "symmetry": "B1u", "allowed_in": "infrared", "gruneisen_parameter": 2.0, "slope_cm-1_per_GPa": 5.4, "kinetic_energy_and_motion": "O 44%, Cu 40%, Se 15%"}, {"frequency_cm-1": 162, "symmetry": "B2g", "allowed_in": "Raman", "gruneisen_parameter": 1.2, "slope_cm-1_per_GPa": 3.2, "kinetic_energy_and_motion": "O 69%, Se 31%"}, {"frequency_cm-1": 162, "symmetry": "Au", "allowed_in": "neither Raman nor infrared", "gruneisen_parameter": 1.3, "slope_cm-1_per_GPa": 3.6, "kinetic_energy_and_motion": "O 66%, Cu 20%"}, {"frequency_cm-1": 164, "symmetry": "B2u", "allowed_in": "infrared", "gruneisen_parameter": 0.9, "slope_cm-1_per_GPa": 2.5, "kinetic_energy_and_motion": "O 65%, Cu 35%; turns SeO₄ groups"}, {"frequency_cm-1": 169, "symmetry": "Ag", "allowed_in": "Raman", "gruneisen_parameter": 0.7, "slope_cm-1_per_GPa": 2.1, "kinetic_energy_and_motion": "Se 51%, O 49%; shifts SeO₄ groups"}, {"frequency_cm-1": 173, "symmetry": "B3g", "allowed_in": "Raman", "gruneisen_parameter": 3.56, "slope_cm-1_per_GPa": 10.7, "kinetic_energy_and_motion": "O 100%; turns SeO₄ groups"}, {"frequency_cm-1": 178, "symmetry": "B1g", "allowed_in": "Raman", "gruneisen_parameter": 2.83, "slope_cm-1_per_GPa": 8.7, "kinetic_energy_and_motion": "O 85%; turns SeO₄ groups"}, {"frequency_cm-1": 184, "symmetry": "B2u", "allowed_in": "infrared", "gruneisen_parameter": 0.69, "slope_cm-1_per_GPa": 2.2, "kinetic_energy_and_motion": "O 58%, Cu 42%"}, {"frequency_cm-1": 199, "symmetry": "B2u", "allowed_in": "infrared", "gruneisen_parameter": 0.64, "slope_cm-1_per_GPa": 2.2, "kinetic_energy_and_motion": "Cu 64%, O 19%, Se 17%"}, {"frequency_cm-1": 199, "symmetry": "Ag", "allowed_in": "Raman", "gruneisen_parameter": 0.97, "slope_cm-1_per_GPa": 3.4, "kinetic_energy_and_motion": "O 80%, Se 20%; turns SeO₄ groups"}, {"frequency_cm-1": 210, "symmetry": "B2g", "allowed_in": "Raman", "gruneisen_parameter": 0.59, "slope_cm-1_per_GPa": 2.2, "kinetic_energy_and_motion": "Se 58%, O 42%; shifts SeO₄ groups"}, {"frequency_cm-1": 217, "symmetry": "Au", "allowed_in": "neither Raman nor infrared", "gruneisen_parameter": 0.52, "slope_cm-1_per_GPa": 1.9, "kinetic_energy_and_motion": "O 50%, Cu 43%"}, {"frequency_cm-1": 217, "symmetry": "B3u", "allowed_in": "infrared", "gruneisen_parameter": 0.88, "slope_cm-1_per_GPa": 3.3, "kinetic_energy_and_motion": "O 58%, Cu 34%"}, {"frequency_cm-1": 219, "symmetry": "B1u", "allowed_in": "infrared", "gruneisen_parameter": 1.18, "slope_cm-1_per_GPa": 4.5, "kinetic_energy_and_motion": "Cu 65%, O 29%"}, {"frequency_cm-1": 240, "symmetry": "B3u", "allowed_in": "infrared", "gruneisen_parameter": 1.15, "slope_cm-1_per_GPa": 4.8, "kinetic_energy_and_motion": "Cu 58%, O 36%"}, {"frequency_cm-1": 270, "symmetry": "B3u", "allowed_in": "infrared", "gruneisen_parameter": 0.09, "slope_cm-1_per_GPa": 0.4, "kinetic_energy_and_motion": "O 55%, Cu 34%"}, {"frequency_cm-1": 286, "symmetry": "B3g", "allowed_in": "Raman", "gruneisen_parameter": 0.27, "slope_cm-1_per_GPa": 1.3, "kinetic_energy_and_motion": "O 99%; turns SeO₄ groups"}, {"frequency_cm-1": 292, "symmetry": "B1u", "allowed_in": "infrared", "gruneisen_parameter": 0.26, "slope_cm-1_per_GPa": 1.3, "kinetic_energy_and_motion": "Cu 51%, O 33%, Se 16%"}, {"frequency_cm-1": 299, "symmetry": "B1g", "allowed_in": "Raman", "gruneisen_parameter": 0.11, "slope_cm-1_per_GPa": 0.6, "kinetic_energy_and_motion": "O 100%; bends SeO₄ groups"}, {"frequency_cm-1": 304, "symmetry": "Au", "allowed_in": "neither Raman nor infrared", "gruneisen_parameter": 0.44, "slope_cm-1_per_GPa": 2.3, "kinetic_energy_and_motion": "O 82%; bends SeO₄ groups"}, {"frequency_cm-1": 331, "symmetry": "B2u", "allowed_in": "infrared", "gruneisen_parameter": 0.55, "slope_cm-1_per_GPa": 3.1, "kinetic_energy_and_motion": "O 88%; bends SeO₄ groups"}, {"frequency_cm-1": 333, "symmetry": "Ag", "allowed_in": "Raman", "gruneisen_parameter": 0.09, "slope_cm-1_per_GPa": 0.5, "kinetic_energy_and_motion": "O 84%, Se 16%; bends SeO₄ groups"}, {"frequency_cm-1": 351, "symmetry": "B1u", "allowed_in": "infrared", "gruneisen_parameter": 0.39, "slope_cm-1_per_GPa": 2.4, "kinetic_energy_and_motion": "O 64%, Se 27%; bends SeO₄ groups"}, {"frequency_cm-1": 354, "symmetry": "B2g", "allowed_in": "Raman", "gruneisen_parameter": 0.23, "slope_cm-1_per_GPa": 1.4, "kinetic_energy_and_motion": "O 84%, Se 16%; bends SeO₄ groups"}, {"frequency_cm-1": 357, "symmetry": "Ag", "allowed_in": "Raman", "gruneisen_parameter": 0.55, "slope_cm-1_per_GPa": 3.4, "kinetic_energy_and_motion": "O 76%, Se 24%; bends SeO₄ groups"}, {"frequency_cm-1": 359, "symmetry": "B3u", "allowed_in": "infrared", "gruneisen_parameter": 0.29, "slope_cm-1_per_GPa": 1.8, "kinetic_energy_and_motion": "O 46%, Se 40%; bends SeO₄ groups"}, {"frequency_cm-1": 368, "symmetry": "B1u", "allowed_in": "infrared", "gruneisen_parameter": 0.47, "slope_cm-1_per_GPa": 3.0, "kinetic_energy_and_motion": "O 73%, Se 23%; bends SeO₄ groups"}, {"frequency_cm-1": 376, "symmetry": "B3g", "allowed_in": "Raman", "gruneisen_parameter": 0.91, "slope_cm-1_per_GPa": 5.9, "kinetic_energy_and_motion": "O 96%; bends SeO₄ groups"}, {"frequency_cm-1": 377, "symmetry": "B3u", "allowed_in": "infrared", "gruneisen_parameter": 0.35, "slope_cm-1_per_GPa": 2.3, "kinetic_energy_and_motion": "O 71%, Se 18%; bends SeO₄ groups"}, {"frequency_cm-1": 378, "symmetry": "B2g", "allowed_in": "Raman", "gruneisen_parameter": 0.48, "slope_cm-1_per_GPa": 3.2, "kinetic_energy_and_motion": "O 78%, Se 22%; bends SeO₄ groups"}, {"frequency_cm-1": 389, "symmetry": "B1g", "allowed_in": "Raman", "gruneisen_parameter": 0.8, "slope_cm-1_per_GPa": 5.4, "kinetic_energy_and_motion": "O 93%; turns SeO₄ groups"}, {"frequency_cm-1": 422, "symmetry": "Ag", "allowed_in": "Raman", "gruneisen_parameter": 0.18, "slope_cm-1_per_GPa": 1.3, "kinetic_energy_and_motion": "O 91%; bends SeO₄ groups"}, {"frequency_cm-1": 425, "symmetry": "Au", "allowed_in": "neither Raman nor infrared", "gruneisen_parameter": 1.01, "slope_cm-1_per_GPa": 7.4, "kinetic_energy_and_motion": "O 79%, Cu 18%; stretches Cu–O"}, {"frequency_cm-1": 429, "symmetry": "B2u", "allowed_in": "infrared", "gruneisen_parameter": 0.9, "slope_cm-1_per_GPa": 6.7, "kinetic_energy_and_motion": "O 79%, Cu 19%; stretches Cu–O"}, {"frequency_cm-1": 430, "symmetry": "B2g", "allowed_in": "Raman", "gruneisen_parameter": 0.11, "slope_cm-1_per_GPa": 0.8, "kinetic_energy_and_motion": "O 99%; bends SeO₄ groups"}, {"frequency_cm-1": 463, "symmetry": "B3u", "allowed_in": "infrared", "gruneisen_parameter": 0.36, "slope_cm-1_per_GPa": 2.9, "kinetic_energy_and_motion": "O 84%, Cu 16%; bends SeO₄ groups"}, {"frequency_cm-1": 479, "symmetry": "B1u", "allowed_in": "infrared", "gruneisen_parameter": 0.25, "slope_cm-1_per_GPa": 2.1, "kinetic_energy_and_motion": "O 82%, Cu 17%; bends SeO₄ groups"}, {"frequency_cm-1": 486, "symmetry": "B3g", "allowed_in": "Raman", "gruneisen_parameter": 0.19, "slope_cm-1_per_GPa": 1.6, "kinetic_energy_and_motion": "O 79%, Se 21%; bends SeO₄ groups"}, {"frequency_cm-1": 500, "symmetry": "B1g", "allowed_in": "Raman", "gruneisen_parameter": 0.24, "slope_cm-1_per_GPa": 2.1, "kinetic_energy_and_motion": "O 87%; bends SeO₄ groups"}, {"frequency_cm-1": 511, "symmetry": "B2u", "allowed_in": "infrared", "gruneisen_parameter": 0.29, "slope_cm-1_per_GPa": 2.6, "kinetic_energy_and_motion": "O 72%, Se 17%; bends SeO₄ groups"}, {"frequency_cm-1": 546, "symmetry": "Au", "allowed_in": "neither Raman nor infrared", "gruneisen_parameter": 0.29, "slope_cm-1_per_GPa": 2.8, "kinetic_energy_and_motion": "O 76%; bends SeO₄ groups"}, {"frequency_cm-1": 687, "symmetry": "Ag", "allowed_in": "Raman", "gruneisen_parameter": 0.37, "slope_cm-1_per_GPa": 4.4, "kinetic_energy_and_motion": "O 83%, Se 17%; stretches Se–O antisymmetrically"}, {"frequency_cm-1": 709, "symmetry": "B3u", "allowed_in": "infrared", "gruneisen_parameter": 0.56, "slope_cm-1_per_GPa": 6.9, "kinetic_energy_and_motion": "O 85%; stretches Se–O antisymmetrically"}, {"frequency_cm-1": 721, "symmetry": "B1u", "allowed_in": "infrared", "gruneisen_parameter": 0.51, "slope_cm-1_per_GPa": 6.4, "kinetic_energy_and_motion": "O 86%; stretches Se–O antisymmetrically"}, {"frequency_cm-1": 753, "symmetry": "B2g", "allowed_in": "Raman", "gruneisen_parameter": 0.4, "slope_cm-1_per_GPa": 5.2, "kinetic_energy_and_motion": "O 89%; stretches Se–O"}, {"frequency_cm-1": 838, "symmetry": "Ag", "allowed_in": "Raman", "gruneisen_parameter": 0.24, "slope_cm-1_per_GPa": 3.4, "kinetic_energy_and_motion": "O 94%; stretches Se–O"}, {"frequency_cm-1": 843, "symmetry": "B1u", "allowed_in": "infrared", "gruneisen_parameter": 0.26, "slope_cm-1_per_GPa": 3.8, "kinetic_energy_and_motion": "O 94%; stretches Se–O"}, {"frequency_cm-1": 848, "symmetry": "B3u", "allowed_in": "infrared", "gruneisen_parameter": 0.24, "slope_cm-1_per_GPa": 3.6, "kinetic_energy_and_motion": "O 95%; stretches Se–O"}, {"frequency_cm-1": 849, "symmetry": "B2u", "allowed_in": "infrared", "gruneisen_parameter": 0.34, "slope_cm-1_per_GPa": 5.0, "kinetic_energy_and_motion": "O 84%, Se 16%; stretches Se–O antisymmetrically"}, {"frequency_cm-1": 852, "symmetry": "Au", "allowed_in": "neither Raman nor infrared", "gruneisen_parameter": 0.34, "slope_cm-1_per_GPa": 5.1, "kinetic_energy_and_motion": "O 81%, Se 18%; stretches Se–O antisymmetrically"}, {"frequency_cm-1": 862, "symmetry": "B2g", "allowed_in": "Raman", "gruneisen_parameter": 0.2, "slope_cm-1_per_GPa": 3.0, "kinetic_energy_and_motion": "O 84%, Se 16%; stretches Se–O antisymmetrically"}, {"frequency_cm-1": 870, "symmetry": "B3g", "allowed_in": "Raman", "gruneisen_parameter": 0.3, "slope_cm-1_per_GPa": 4.5, "kinetic_energy_and_motion": "O 83%, Se 17%; stretches Se–O antisymmetrically"}, {"frequency_cm-1": 878, "symmetry": "Ag", "allowed_in": "Raman", "gruneisen_parameter": -0.02, "slope_cm-1_per_GPa": -0.3, "kinetic_energy_and_motion": "O 83%, Se 17%; stretches Se–O antisymmetrically"}, {"frequency_cm-1": 879, "symmetry": "B1g", "allowed_in": "Raman", "gruneisen_parameter": 0.3, "slope_cm-1_per_GPa": 4.6, "kinetic_energy_and_motion": "O 80%, Se 20%; stretches Se–O antisymmetrically"}, {"frequency_cm-1": 889, "symmetry": "B1u", "allowed_in": "infrared", "gruneisen_parameter": 0.0, "slope_cm-1_per_GPa": 0.0, "kinetic_energy_and_motion": "O 81%, Se 19%; stretches Se–O antisymmetrically"}, {"frequency_cm-1": 891, "symmetry": "B3u", "allowed_in": "infrared", "gruneisen_parameter": -0.02, "slope_cm-1_per_GPa": -0.3, "kinetic_energy_and_motion": "O 80%, Se 20%; stretches Se–O antisymmetrically"}, {"frequency_cm-1": 898, "symmetry": "B2g", "allowed_in": "Raman", "gruneisen_parameter": 0.1, "slope_cm-1_per_GPa": 1.5, "kinetic_energy_and_motion": "O 85%, Se 15%; stretches Se–O"}], "bulk_modulus_GPa": 58, "percent_change_of_axes_for_1_percent_of_volume": {"a": 0.04, "b": 0.46, "c": 0.51}}, "ground_state": {"method": "r²SCAN", "program": "dft", "energy_above_hull_meV_per_atom": 0, "magnetic_order": "antiferromagnetic"}, "notes_on_the_results": {"notes": ["A separate calculation of its harmonic spectrum, by frozen waves, found no imaginary mode at its own wavevectors.", "The remaining notes are on the crystal's structure and ground state.", "Without a U, the gap in r²SCAN of a compound with moments on an open d shell can be several times too narrow."]}, "run_times": {"this_property": ["r²SCAN relaxation in a fixed cell, 6 runs (24 atoms, 120 k-points, spin-polarised): from 27 s (1 step) to 74 s (6 steps) on 16 vCPUs (AMD EPYC), summing to 5.4 min.", "r²SCAN finite-difference Γ-point phonons with their ground state, 3 runs (24 atoms, 72 k-points, spin-polarised): 11 to 21 min each on 16 vCPUs, summing to 46 min.", "Together these used 14 vCPU-hours."]}}